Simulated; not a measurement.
{"formula": "BaZn2As2", "space_group": "Pnma", "property": "the band gap in LAK, TASK, mTASK or HLE17, semilocal stand-ins for a hybrid", "method": {"name": "a meta-GGA made for gaps, starting from the crystal as relaxed in r²SCAN", "program": "VASP 6.6.1", "settings": {"functional": "LAK"}, "run_in": "LAK", "in_general": "Each meta-GGA is self-consistent on the ground state's structure and magnetic order, without spin–orbit coupling. Against measured gaps, our mean signed errors for s–p semiconductors and for insulators over 4.5 eV were: TASK +0.1 and −0.5 eV, mTASK +0.4 and +0.5, LAK −0.2 and −2.4, HLE17 −0.3 and −1.7, and r²SCAN −0.6 and −2.5. All were low for oxides with empty d shells, and TASK averaged −0.7 in oxides and fluorides. VASP gives the levels, and our own scripts find the band edges. Any check in GPAW calls Libxc through a wrapper of our own for LAK and HLE17, and makes some of its PAW files afresh."}, "structure": {"cell": {"a": 10.032, "b": 4.246, "c": 10.874}, "sites": [["Ba", "4c", 0.247, 0.25, 0.3262], ["Zn", "4c", 0.048, 0.25, 0.6172], ["Zn", "4c", 0.099, 0.25, 0.0505], ["As", "4c", 0.3504, 0.25, 0.0399], ["As", "4c", 0.4788, 0.25, 0.6595]], "relaxed_in": "r²SCAN", "starting_structure": "a measured one from the Crystallography Open Database"}, "values": {"band_gap_in_LAK_in_eV": 0.7, "excess_of_the_least_direct_gap_over_the_band_gap_in_LAK_in_eV": 0}, "notes_on_the_results": {"notes": ["Band gap in LAK, by VASP, on the structure that r²SCAN gave: 0.70 eV, direct, at Γ.", "Band gap in r²SCAN itself, by our DFT code in the ground state: 0.54 eV, direct, at Γ."]}, "run_times": {"this_calculation": ["VASP, LAK ground state and band-edge search (20 atoms, 40 k-points): 11 min on 16 vCPUs (Intel Xeon)."]}}